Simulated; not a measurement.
{"formula": "YOBr", "space_group": "P4/nmm", "property": "electric field gradients and quadrupole couplings", "method": {"name": "r²SCAN+rVV10", "program": "dft", "known_error": "In our tests on 74 crystals, 83 quadrupole couplings of various elements lay typically 10% from the measured ones, and within 25% four times in five, though small ones can be far off."}, "notes": ["The gradients are for atoms at rest. Vzz is the tensor's principal value of largest size. A coupling is the size of eQVzz/h, for the isotope's tabulated quadrupole moment Q (Stone, IAEA, INDC(NDS)-0833, 2021).", "The remaining notes are on the crystal's structure and ground state.", "The gap in r²SCAN+rVV10 is typically 20 to 30% too narrow, by our tests."], "caution": "The crystal's structure or ground state is in some doubt; see the notes after the results.", "structure": {"origin_choice": 2, "cell": {"a": 3.832, "c": 8.22}, "sites": [["Y", "2c", 0.25, 0.25, 0.137], ["O", "2a", 0.75, 0.25, 0], ["Br", "2c", 0.25, 0.25, 0.6649]], "relaxed_in": "r²SCAN+rVV10", "starting_structure": "a calculated one from the Materials Project"}, "values": {"sites": {"Y": {"Vzz_1e21_V_per_m2": 7.64, "asymmetry": 0.0}, "O": {"Vzz_1e21_V_per_m2": 1.0, "asymmetry": 0.0, "isotope": "17O", "quadrupole_coupling_size_MHz": 0.621, "highest_NQR_line_MHz": 0.186}, "Br": {"Vzz_1e21_V_per_m2": -7.65, "asymmetry": 0.0, "Vzz_axis": "along c", "isotope": "79Br", "quadrupole_coupling_size_MHz": 57.1, "highest_NQR_line_MHz": 28.6}}}, "ground_state": {"method": "r²SCAN+rVV10", "program": "dft", "energy_above_hull_meV_per_atom": 0, "magnetic_order": "none"}, "notes_on_the_results": {"notes": ["By Löwdin's projections, Br's p orbital along the axis of Vzz holds 1.85 electrons, and the two across it 1.81 each on average. These counts move charge from anions to cations, so they compare only between sites with like neighbours, and to about 0.03 electron. In our tests an imbalance of under 0.2 electron followed the gradient poorly.", "The remaining notes are on the crystal's structure and ground state.", "Only estimates put some other structures of this formula higher, so one may still be lower. They rest partly on a stored DFT result in the DFT code's r²SCAN+D3, shifted by a fit to the scale of the DFT code's r²SCAN+rVV10, and partly on a structure that a learned potential relaxed, and DFT didn't."]}, "run_times": {"this_property": ["r²SCAN+rVV10 single point with electric field gradients (6 atoms, 294 k-points): 8 s on 4 vCPUs (Intel Xeon).", "r²SCAN+rVV10 single point (6 atoms, 294 k-points): 8 s on 4 vCPUs (Intel Xeon).", "Together these used 64 vCPU-seconds."]}}